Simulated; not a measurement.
{"formula": "MgSnN", "space_group": "C2/m", "property": "band gap", "method": {"name": "HSE06, without phonons or spin–orbit coupling, but for the values that name the coupling", "program": "dft", "known_error": "In our tests HSE06 closed several narrow gaps, of up to 0.3 eV, and an optical one of 0.75 eV. A zero can also be false where the real crystal has a lower symmetry."}, "notes": ["The calculation keeps the crystal's symmetry, so it could miss a gap that needs orbitals or charges to order, or atoms to pair."], "structure": {"cell": {"a": 6.075, "b": 3.513, "c": 10.312, "beta": 101.87}, "sites": [["Mg", "4i", 0.1343, 0, 0.4069], ["Sn", "4i", 0.2829, 0, 0.8326], ["N", "4i", 0.2105, 0, 0.6252]], "relaxed_in": "r²SCAN+rVV10", "starting_structure": "a calculated one from the Alexandria database"}, "values": {"band_gap_eV": 0.0, "band_gap_with_spin_orbit_eV": 0.0}, "ground_state": {"method": "r²SCAN+rVV10", "program": "dft", "energy_above_hull_meV_per_atom": 129, "band_gap_eV": 0.0, "band_gap_with_spin_orbit_eV": 0.0, "magnetic_order": "none"}, "notes_on_the_results": {"notes": ["When HSE06 is made self-consistent with spin–orbit coupling, there is still no gap.", "The remaining notes are on the crystal's structure and ground state.", "The crystal's structure is within 0.1 Å of space group R-3m."]}, "run_times": {"this_property": ["HSE06 single point with band energies (6 atoms, 162 k-points, bands at 12 k-points): 22 s on 16 vCPUs (AMD EPYC).", "r²SCAN+SOC single point with band energies (6 atoms, 300 k-points, with a search for the band edges over many further k-points): 14 s on 16 vCPUs (AMD EPYC).", "HSE06+SOC single point with band energies (6 atoms, 162 k-points, bands at 3 k-points): 1.8 min on 16 vCPUs (AMD EPYC).", "r²SCAN single point, 2 runs (6 atoms): 5 s (98 k-points) and 16 s (784 k-points) on 4 vCPUs (AMD EPYC).", "r²SCAN single point with band energies (6 atoms, 432 k-points, bands at 551 k-points): 8 s on 16 vCPUs (AMD EPYC).", "Together these used 42 vCPU-minutes."]}}